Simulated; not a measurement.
{"formula": "YAgCuTe3", "space_group": "P2_1/m", "property": "plasma frequency and Fermi velocity", "method": {"name": "r²SCAN+rVV10", "program": "The DFT code and BoltzTraP2 26.3.1", "known_error": "In our tests on 28 metals, its plasma frequencies missed the measured ones by 13% in the median and were mostly too high, most of all in the magnets Fe and FeSn, at 1.7 and 2.6 times the measured."}, "notes": ["BoltzTraP2 interpolated the bands from 485 irreducible k-points. The sums over the Fermi surface are at 300 K, without spin–orbit coupling. The plasma frequency is Drude's, unscreened. All electrons are taken to have one mean free path λ, which isn't calculated. Correlations that make electrons heavier are left out."], "values": {"plasma_frequency_eV": 2.22, "rms_fermi_velocity_1e5_m_per_s": 3.18, "resistivity_times_mean_free_path_1e-16_ohm_m2": 35.5, "lowest_plasma_frequency_eV": 1.33, "highest_plasma_frequency_eV": 2.59, "resistivity_times_mean_free_path_along_best_axis_1e-16_ohm_m2": 26.9, "resistivity_times_mean_free_path_along_worst_axis_1e-16_ohm_m2": 81.3}, "structure": {"cell": {"a": 8.565, "b": 4.166, "c": 8.891, "beta": 97.33}, "sites": [["Ag", "2e", 0.1459, 0.25, 0.1546], ["Y", "2e", 0.6576, 0.25, 0.2372], ["Cu", "2e", 0.5626, 0.25, 0.568], ["Te", "2e", 0.094, 0.25, 0.8339], ["Te", "2e", 0.2571, 0.25, 0.4863], ["Te", "2e", 0.6007, 0.25, 0.8643]], "relaxed_in": "r²SCAN+rVV10", "starting_structure": "a calculated one from the Alexandria database"}, "ground_state": {"method": "r²SCAN+rVV10", "program": "dft", "energy_above_hull_meV_per_atom": 101, "magnetic_order": "none"}, "notes_on_the_results": {"notes": ["The plasma frequency is 2.59 eV at 14° from [10−1], 2.51 along b and 1.33 at 16° from [101], with a root mean square of 2.22. On their own k-mesh, these sums have 0.49 states per eV and atom at the Fermi level.", "The resistivity times λ is 26.9 × 10⁻¹⁶ Ω m² at 14° from [10−1], 28.4 along b and 81.3 at 16° from [101], with a harmonic mean of 35.5."]}, "run_times": {"this_property": ["r²SCAN+rVV10 single point with band energies, 5 runs (12 atoms, 150 k-points): from 21 s (bands at 77 k-points) to 59 s (bands at 485 k-points) on 16 vCPUs (Intel Xeon), summing to 3.3 min.", "BoltzTraP2, band interpolation and Boltzmann transport, 3 runs (12 atoms): from 3 s (5 bands, 77 irreducible k-points) to 4 s (6 bands, 185 irreducible k-points) on 4 vCPUs (AMD EPYC), summing to 10 s.", "Together these used 53 vCPU-minutes."]}}